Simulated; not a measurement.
{"step": "Si2* → 2 Si*", "face": "NiSi₂(111)", "about": "Part of a survey of atoms and small clusters of C, B, Si and P, some with N or O, which a precursor or co-reactant might leave in the thermal atomic layer deposition of NiSi2 on itself. The slab was cut from the crystal at rev-vdW-DF2's lattice (a = 5.437 Å), and is 10.9 Å thick, with its lowest 50% of atoms held and Si outermost. In rev-vdW-DF2 it had the lowest surface energy of 18 endings of 9 low-index faces that aren't polar, each in its smallest cell, at chemical potentials midway between those of the film's equilibria with its two neighbouring solids. In rev-vdW-DF2's tests of this slab with Cl, CO and an adatom, a finer k-mesh than the energies' moved an energy of adsorption by up to 0.02 eV (2.5%), a wider cell (where the site was the same) by 0.009 eV (1.1%), and more held layers by 0.01 eV (1.2%), where the percentages are of those energies' mean size.", "method": "Plane-wave PAW DFT in our DFT code. rev-vdW-DF2 made the structures and vibrations, from starts that learned potentials proposed, and r²SCAN+rVV10, optB88-vdW and RPBE are single points on those structures. optB88-vdW is close kin to rev-vdW-DF2, so their agreement shows little, and RPBE has no dispersion, so it binds large fragments too weakly. A star marks what is adsorbed. Each fragment is alone in its cell on a clean face, where a film that grows is crowded and rough. Energies are electronic, with no zero-point energy unless they say so. The slab is Ni36Si72, with its lowest 54 atoms held, in a cell of 1.15 nm² by 27.5 Å, with a dipole correction. Its k-mesh is 2×2 shifted for structures and 3×3 shifted for energies, which are extrapolated from a Gaussian smearing of 0.2 eV. Each energy had a search for lower electronic states. rev-vdW-DF2's also tested for a magnet, and the other methods have spin only where it found one. Wavenumbers are with the slab held still, so by the reduced mass the stretch of a bond to one of its atoms is too low, by up to about half where that atom is much the lighter. Reactants and products are each at their lowest found, and apart, from runs that aren't among those timed here. Atoms count as bonded within 1.22 times the sum of their covalent radii plus 0.1 Å, and hollows of different stacking aren't told apart.", "search": "The learned potential PET-MAD began 18 scans and 40 guesses with the bonds half made, and refined the lowest, which it also tried at 24 other places. Another learned potential climbed from 32 copies of the lowest tops. DFT tried 2 of the lowest paths, and a lower one may exist. Moves between sites and conformers are taken to be faster than the step. One calculator jumped between all these structures, which is the likely cause of any warning on its trajectory's energy.", "known_errors": ["Against 15 barriers of small molecules on Ru, Rh, Ir and NiAl, derived from measurements (three are those of functionals that match molecular beams, one of them RPBE), the mean absolute error was 0.41 eV (46% of the mean size) in rev-vdW-DF2, 0.50 (55%) in r²SCAN+rVV10, 0.35 (39%) in optB88-vdW and 0.16 (18%) in RPBE. On average rev-vdW-DF2 put the 7 from the gas 0.56 eV (77%) too low, the 5 splittings on the surface 0.29 eV (31%) too low and the 3 recombinations 0.28 eV (22%) too high. In rev-vdW-DF2, 29 differences between them of over 0.2 eV (0.87 on average) were 58% off, and 86% had the right sign. So rev-vdW-DF2 missed our pass mark (0.2 eV and 25%, with differences under 50% off and 85% right in sign). RPBE met it. Trends between faces are barely tested. No measured case had a halogen, a precursor or a large ligand, or was on Mo or a silicide.", "No measured case had B, Si, P, a bare cluster or a C–C scission, and the error in an energy of formation grows with each atom.", "A random 162 steps were searched again on PET-MAD alone, about three times as hard and from another seed. In rev-vdW-DF2 its top was over 0.1 eV lower (about 14% of a typical barrier) in 24, and that much higher in 11. Only 10 of the lower ones were converged saddles that lead to the products, and those were at most 0.5 eV lower.", "As a test of the program alone, VASP made r²SCAN+rVV10 single points on the same structures for 1099 steps of smaller fragments without spin. Its barriers differed from our DFT code's by a mean 0.004 eV (0.6% of their mean size), and by at most 0.03."], "outcome": "The top is a saddle that was converged on DFT's forces, with a negative curvature along its mode. DFT relaxations from its two sides gave the structures before and after it. Those could stop at 0.05 eV/Å, so either may be a shelf and no true minimum. The Si–Si distance is already 2.94 Å in the minimum before this saddle, which is past what counts as a bond. DFT also followed that first stretch, and its top lies 0.03 eV lower in rev-vdW-DF2, though that is no converged saddle.", "top_above_the_reactants_eV": {"rev-vdW-DF2": 0.05, "r²SCAN+rVV10": 0.07, "optB88-vdW": 0.03, "RPBE": 0.06, "range": "0.04 eV, of values near zero (0.04 eV without RPBE)"}, "reaction_energy_eV": {"rev-vdW-DF2": -0.82, "r²SCAN+rVV10": -0.85, "optB88-vdW": -0.94, "RPBE": -0.86, "range": "0.12 eV, 14% of their mean size (0.12 eV without RPBE)", "signs": "agree"}, "rates": {"about": "By transition-state theory, at kT/h over the highest in free energy of the top and the two sides, with no tunnelling, diffusion or count of equivalent paths. Where two fragments meet, a constant is per site, and is to be multiplied by both coverages. The adsorbate's atoms vibrate harmonically on a rigid slab, with imaginary modes and those under 50 cm⁻¹ raised to that, which understates the entropy of what is loosely bound.", "°C": [200, 300, 400], "forward": {"rev-vdW-DF2_zero_point_change_to_the_top_eV": -0.01, "rev-vdW-DF2_prefactor_over_the_top_at_300_°C_per_s": "3.2e+12", "log10_rate_constant_per_s": {"rev-vdW-DF2": [12.1, 12.2, 12.2], "r²SCAN+rVV10": [11.8, 11.9, 12.0], "optB88-vdW": [12.3, 12.3, 12.3], "RPBE": [11.9, 12.0, 12.1], "range": [0.5, 0.4, 0.3], "range_without_RPBE": [0.5, 0.4, 0.3]}}, "backward": {"rev-vdW-DF2_zero_point_change_to_the_top_eV": -0.02, "rev-vdW-DF2_prefactor_over_the_top_at_300_°C_per_s": "7.0e+12", "log10_rate_constant_per_s": {"rev-vdW-DF2": [3.8, 5.4, 6.5], "r²SCAN+rVV10": [3.2, 4.9, 6.1], "optB88-vdW": [2.7, 4.5, 5.7], "RPBE": [3.2, 4.9, 6.1], "range": [1.1, 0.9, 0.8], "range_without_RPBE": [1.1, 0.9, 0.8]}}}, "in_rev-vdW-DF2": {"apart": {"Si2*": "Si to 2 Ni and 4 Si; Si to 1 Ni and 3 Si", "Si*": "Si to 1 Ni and 3 Si"}, "along_the_path": {"before": {"eV_against_the_top_on_the_structures_mesh": -0.03, "parting_Si1–Si2_Å": 2.94, "bonded": "Si to 1 Ni and 3 Si; Si to 2 Ni and 4 Si"}, "top": {"eV_against_the_top_on_the_structures_mesh": 0.0, "parting_Si1–Si2_Å": 2.91, "bonded": "Si to 1 Ni and 3 Si; Si to 1 Ni and 2 Si"}, "after": {"eV_against_the_top_on_the_structures_mesh": -0.74, "parting_Si1–Si2_Å": 3.87, "bonded": "Si to 1 Ni and 3 Si (×2)"}}, "at_the_top": {"bonds_to_the_slab_Å": {"Si1–Ni(s)": [2.46], "Si1–Si(s)": [2.49, 2.52, 2.54], "Si2–Si(s)": [2.32, 2.64], "Si2–Ni(s)": [2.56]}, "own_bonds_Å": {"Si1–Si2": 2.91}, "bader_charge_e": 0.4, "bader_charges_e": {"Si1": 0.14, "Si2": 0.26}, "work_function_eV": {"clean": 4.74, "with_it": 4.79}, "d_band_centre_of_the_bonded_atoms_when_clean_eV": -2.67, "largest_move_of_a_slab_atom_Å": 0.24, "wavenumbers_cm-1": "54i 164 169 201 264 268", "structure_Å": "Si1 0.00 0.00 1.50; Si2 0.39 -2.88 1.42; Ni(s) 0.04 -0.04 -0.96; Si(s) 1.84 -1.08 0.16; Si(s) 0.02 2.12 0.09; Si(s) -1.77 -1.12 0.16; Ni(s) 1.88 -3.36 -0.61; Si(s) -0.01 -4.72 0.06"}}, "doubts": ["Some of these results are doubtful; see the notes after them."], "notes_on_the_results": {"doubts": ["Si2* has Si and Si 2.92 Å apart, well beyond a single bond, so they're neighbours with at most a weak bond, and parting them may be no more than a hop."]}, "run_times": ["a search for a fragment's poses with the learned potential PET-MAD (110 atoms): 132 s on 16 vCPUs (AMD EPYC).", "a search for a step's saddles with the learned potential PET-MAD (110 atoms): 941 s on 16 vCPUs (AMD EPYC).", "rev-vdW-DF2 search for a saddle and its ends in our DFT code, with the learned potential PET-MAD choosing the steps, 2 runs (110 atoms): 819 to 875 s each on 16 vCPUs (Intel Xeon).", "rev-vdW-DF2 relaxation of a slab in our DFT code (108 atoms): 33 s on 16 vCPUs (AMD EPYC).", "rev-vdW-DF2 single point on a slab in our DFT code, with a search for lower electronic states, 3 runs (108 to 110 atoms): 26 to 317 s each on 16 vCPUs (AMD EPYC).", "r²SCAN+rVV10 single point on a slab in our DFT code, with a search for lower electronic states, 2 runs (108 to 110 atoms): 128 to 185 s each on 16 vCPUs (AMD EPYC).", "optB88-vdW single point on a slab in our DFT code, with a search for lower electronic states, 2 runs (108 to 110 atoms): 47 to 132 s each on 16 vCPUs (AMD EPYC, Intel Xeon).", "RPBE single point on a slab in our DFT code, with a search for lower electronic states, 2 runs (108 to 110 atoms): 45 to 106 s each on 16 vCPUs (AMD EPYC).", "searches for saddles and their ends with a learned potential, and not DFT (110 atoms): 24 s on one shared H100.", "rev-vdW-DF2 force constants of an adsorbate by finite differences in our DFT code (110 atoms): 320 s on 16 vCPUs (AMD EPYC)."]}